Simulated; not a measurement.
{"formula": "In2GaBi", "space_group": "P4/mmm", "property": "plasma frequency and Fermi velocity", "method": {"name": "r²SCAN+rVV10", "program": "The DFT code and BoltzTraP2 26.3.1", "known_error": "In our tests on 28 metals, its plasma frequencies missed the measured ones by 13% in the median and were mostly too high, most of all in the magnets Fe and FeSn, at 1.7 and 2.6 times the measured."}, "notes": ["BoltzTraP2 interpolated the bands from 192 irreducible k-points. The sums over the Fermi surface are at 300 K, without spin–orbit coupling. The plasma frequency is Drude's, unscreened. All electrons are taken to have one mean free path λ, which isn't calculated. Correlations that make electrons heavier are left out."], "caution": "The crystal's structure or ground state is in some doubt; see the notes after the results.", "values": {"plasma_frequency_eV": 8.44, "rms_fermi_velocity_1e5_m_per_s": 12.7, "resistivity_times_mean_free_path_1e-16_ohm_m2": 9.42, "lowest_plasma_frequency_eV": 7.47, "highest_plasma_frequency_eV": 8.89, "resistivity_times_mean_free_path_along_best_axis_1e-16_ohm_m2": 8.39, "resistivity_times_mean_free_path_along_worst_axis_1e-16_ohm_m2": 12.5}, "structure": {"cell": {"a": 3.499, "c": 8.264}, "sites": [["In", "2g", 0, 0, 0.2171], ["Ga", "1c", 0.5, 0.5, 0], ["Bi", "1d", 0.5, 0.5, 0.5]], "relaxed_in": "r²SCAN+rVV10", "starting_structure": "a calculated one from the Alexandria database"}, "ground_state": {"method": "r²SCAN+rVV10", "program": "dft", "energy_above_hull_meV_per_atom": 117, "magnetic_order": "none"}, "notes_on_the_results": {"notes": ["The plasma frequency is 8.89 eV in the ab plane and 7.47 along c, with a root mean square of 8.44. On their own k-mesh, these sums have 0.43 states per eV and atom at the Fermi level.", "The resistivity times λ is 8.39 × 10⁻¹⁶ Ω m² in the ab plane and 12.5 along c, with a harmonic mean of 9.42.", "The remaining notes are on the crystal's structure and ground state.", "The crystal's relaxation moved far from the starting structure."]}, "run_times": {"this_property": ["r²SCAN+rVV10 single point with band energies, 3 runs (4 atoms, 432 k-points): from 10 s (bands at 84 k-points) to 26 s (bands at 320 k-points) on 4 vCPUs (Intel Xeon), summing to 56 s.", "BoltzTraP2, band interpolation and Boltzmann transport, 2 runs (4 atoms): 9 s (7 bands, 84 irreducible k-points) and 15 s (8 bands, 192 irreducible k-points) on 4 vCPUs (AMD EPYC).", "Together these used 5.3 vCPU-minutes."]}}